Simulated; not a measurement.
{"material": "β-Ga₂O₃/β-Al₁.₅In₀.₅O₃ on β-Al₁.₂₅In₀.₅Ga₀.₂₅O₃(−201)", "family": "junctions of β-Ga₂O₃'s alloys", "design": {"substrate": "beta-Al1.25In0.5Ga0.25O3", "face": "-201", "first": "beta-Ga2O3", "second": "beta-Al1.5In0.5O3"}, "junction": "β-Ga₂O₃/β-Al₁.₅In₀.₅O₃ on β-Al₁.₂₅In₀.₅Ga₀.₂₅O₃(−201)", "structure": "β-gallia", "substrate": "β-Al₁.₂₅In₀.₅Ga₀.₂₅O₃", "face": "(−201)", "method": {"program": "dft", "version": "0.2.0 for most permittivities and relaxations of superlattices", "settings": "PAW at 520 eV. Each layer is relaxed in r²SCAN as a strained bulk crystal. Its band edges are those of a dielectric-dependent hybrid, which is PBE0 with its share of exact exchange set once to the inverse of the layer's electronic permittivity in r²SCAN. r²SCAN adds the shifts from a finer k-mesh and from spin–orbit coupling. The potentials at the atoms of an r²SCAN superlattice line up the two layers, whose middles are held while the interfaces relax, and the barriers are the mean of its two interfaces'."}, "check_against_measurements": {"summary": "The barrier for electrons was compared with 10 measured junctions of β-(Al,Ga)₂O₃ on β-Ga₂O₃ (Bhuiyan et al., 2020, 2021 and 2023; Wakabayashi et al., 2018), each a valence offset from photoemission plus measured gaps, with up to 52% Al, which was rounded to eighths. Its mean error was 0.07 eV in a value and 0.12 eV in a change between two junctions, but nine of the ten come from one laboratory and are uncertain by 0.15 to 0.2 eV, and four are on (100), which isn't offered here since its calculated value depends by up to 0.2 eV on where the alloy's cell is cut. The barrier for holes, on which the type of alignment rests, failed its check, and the face's effect, alloys with In or more Al, other substrates and the gaps are unchecked.", "properties": {"barrier for electrons": {"bar": "met", "least_change_taken_as_resolved": "0.2 eV"}}, "failed": {"barrier for holes": "an error in a change of 0.133 eV, against a bar of 0.06 and 0.125 for predicting no change"}}, "warnings": "An alloy is one small ordered cell, the interfaces are undoped, and the atoms don't vibrate. Whether a layer could be grown, or would relax its strain, separate or take another structure, is untested.", "definitions": "The barrier for electrons is the second layer's conduction edge less the first's, and that for holes is the first's valence edge less the second's. Of the four methods, the last is the result, and the only one that the check against measurements speaks of. The substrate only sets the lattice in the plane. Strain is positive under tension, against a lattice that in an alloy is interpolated linearly between calculated ones.", "barriers_from_the_first_layer_into_the_second_eV": {"r²SCAN": {"electrons": 1.011, "holes": -0.279}, "HSE06": {"electrons": 0.886, "holes": -0.242}, "dielectric-dependent hybrid": {"electrons": 1.051, "holes": 0.086}, "that hybrid with spin–orbit coupling": {"electrons": 1.052, "holes": 0.086}}, "calculated_alignment": "between straddling and staggered, as one barrier is under 0.1 eV", "layers": [{"material": "β-Ga₂O₃", "is_an_ordered_model_of_an_alloy": false, "strains_along_the_cell_vectors_in_the_plane_percent": [1.18, 0.43], "principal_strains_in_the_plane_percent": [0.43, 1.18], "strain_along_the_growth_percent": -0.67, "mean_bonds_A": {"Ga–O": 2.005, "Ga–O in tetrahedra": 1.848}, "electronic_permittivity_r2scan": 3.79, "share_of_exact_exchange": 0.264, "orbitals_of_the_edges_r2scan": {"valence": {"O 2p": 0.985, "Ga 3d": 0.011}, "conduction": {"O 2s": 0.316, "O 2p": 0.009, "Ga 4s": 0.664, "Ga 4p": 0.01}}, "gap_eV": {"r²SCAN": 2.945, "HSE06": 4.092, "dielectric-dependent hybrid": 4.956, "that hybrid with spin–orbit coupling": 4.957}, "structure_before_relaxing_A": {"symbols": ["O", "O", "O", "O", "O", "O", "O", "O", "O", "O", "O", "O", "Ga", "Ga", "Ga", "Ga", "Ga", "Ga", "Ga", "Ga"], "cell": [[14.910985, 0.0, 0.0], [0.0, 3.052, 0.0], [3.410191, 0.0, 4.668214]], "positions": [[3.319612, 0.0, 1.013003], [10.775104, 1.526, 1.013003], [13.200914, 0.0, 1.027007], [5.745422, 1.526, 1.027007], [8.299549, 0.0, 1.237077], [15.755041, 1.526, 1.237077], [10.021626, 0.0, 3.431138], [2.566134, 1.526, 3.431138], [5.120261, 0.0, 3.641207], [12.575754, 1.526, 3.641207], [15.001564, 0.0, 3.655212], [7.546071, 1.526, 3.655212], [5.090196, 0.0, 0.028009], [12.545688, 1.526, 0.028009], [13.230979, 0.0, 4.640205], [5.775487, 1.526, 4.640205], [14.88192, 0.0, 1.797263], [7.426427, 1.526, 1.797263], [3.439256, 0.0, 2.870952], [10.894748, 1.526, 2.870952]]}, "structure_after_relaxing_A": {"symbols": ["O", "O", "O", "O", "O", "O", "O", "O", "O", "O", "O", "O", "Ga", "Ga", "Ga", "Ga", "Ga", "Ga", "Ga", "Ga"], "cell": [[14.910985, 0.0, 0.0], [0.0, 3.052, 0.0], [3.447884, 0.0, 4.659259]], "positions": [[3.339613, -0.0, 1.01321], [10.795105, 1.526, 1.01321], [13.228532, -0.0, 1.014491], [5.77304, 1.526, 1.014491], [8.312776, -0.0, 1.223932], [15.768269, 1.526, 1.223932], [10.046093, -0.0, 3.435327], [2.590601, 1.526, 3.435327], [5.130337, -0.0, 3.644768], [12.585829, 1.526, 3.644768], [15.019256, -0.0, 3.646049], [7.563764, 1.526, 3.646049], [5.093203, -0.0, 0.014722], [12.548696, 1.526, 0.014722], [13.265666, -0.0, 4.644537], [5.810174, 1.526, 4.644537], [14.899636, -0.0, 1.779972], [7.444143, 1.526, 1.779972], [3.459234, 0.0, 2.879288], [10.914726, 1.526, 2.879288]]}}, {"material": "β-Al₁.₅In₀.₅O₃", "is_an_ordered_model_of_an_alloy": true, "strains_along_the_cell_vectors_in_the_plane_percent": [0.47, 0.56], "principal_strains_in_the_plane_percent": [0.47, 0.56], "strain_along_the_growth_percent": -0.1, "mean_bonds_A": {"In–O": 2.142, "Al–O": 1.972, "Al–O in tetrahedra": 1.776}, "electronic_permittivity_r2scan": 3.22, "share_of_exact_exchange": 0.311, "orbitals_of_the_edges_r2scan": {"valence": {"O 2p": 0.969, "Al 3p": 0.02}, "conduction": {"O 2s": 0.282, "O 2p": 0.091, "In 5s": 0.321, "In 5p": 0.02, "Al 3s": 0.277, "Al 3p": 0.008}}, "gap_eV": {"r²SCAN": 3.677, "HSE06": 4.736, "dielectric-dependent hybrid": 6.093, "that hybrid with spin–orbit coupling": 6.095}, "structure_before_relaxing_A": {"symbols": ["O", "O", "O", "O", "O", "O", "O", "O", "O", "O", "O", "O", "In", "Al", "In", "Al", "Al", "Al", "Al", "Al"], "cell": [[14.910985, 0.0, 0.0], [0.0, 3.052, 0.0], [3.403226, 0.0, 4.63998]], "positions": [[3.3181, 0.0, 1.006876], [10.773593, 1.526, 1.006876], [13.199382, 0.0, 1.020796], [5.74389, 1.526, 1.020796], [8.297703, 0.0, 1.229595], [15.753196, 1.526, 1.229595], [10.016507, 0.0, 3.410385], [2.561015, 1.526, 3.410385], [5.114828, 0.0, 3.619184], [12.570321, 1.526, 3.619184], [14.99611, 0.0, 3.633104], [7.540618, 1.526, 3.633104], [5.090154, 0.0, 0.02784], [12.545647, 1.526, 0.02784], [13.224056, 0.0, 4.61214], [5.768564, 1.526, 4.61214], [14.879238, 0.0, 1.786392], [7.423746, 1.526, 1.786392], [3.434972, 0.0, 2.853588], [10.890465, 1.526, 2.853588]]}, "structure_after_relaxing_A": {"symbols": ["O", "O", "O", "O", "O", "O", "O", "O", "O", "O", "O", "O", "In", "Al", "In", "Al", "Al", "Al", "Al", "Al"], "cell": [[14.910985, 0.0, 0.0], [0.0, 3.052, 0.0], [3.455607, 0.0, 4.649466]], "positions": [[3.140539, -0.0, 1.09006], [11.064225, 1.526, 1.045733], [13.399101, -0.0, 0.914335], [5.806256, 1.526, 1.110097], [8.170877, 0.0, 1.382486], [15.718197, 1.526, 1.249967], [10.195715, -0.0, 3.26698], [2.648394, 1.526, 3.399498], [4.96749, 0.0, 3.735131], [12.560336, 1.526, 3.539369], [15.226053, 0.0, 3.559406], [7.302366, 1.526, 3.603732], [5.015416, -0.0, -0.037117], [12.720481, 1.526, -0.021477], [13.351175, 0.0, 4.686582], [5.646111, 1.526, 4.670943], [14.971688, -0.0, 1.760313], [7.370406, 1.526, 1.830348], [3.394903, 0.0, 2.889153], [10.996186, 1.526, 2.819118]]}}], "superlattice": {"thicknesses_A": {"β-Al₁.₅In₀.₅O₃": 13.9, "β-Ga₂O₃": 14.0}, "atoms_held": [1, 4, 7, 10, 13, 16, 19, 22, 25, 28, 31, 34, 37, 40, 43, 46, 49, 52, 55, 58, 61, 64, 67, 70, 73, 76, 79, 82, 85, 88, 91, 94, 97, 100, 103, 106, 109, 112, 115, 118], "structure_before_relaxing_A": {"symbols": ["O", "O", "O", "O", "O", "O", "O", "O", "O", "O", "O", "O", "O", "O", "O", "O", "O", "O", "O", "O", "O", "O", "O", "O", "O", "O", "O", "O", "O", "O", "O", "O", "O", "O", "O", "O", "In", "In", "In", "Al", "Al", "Al", "In", "In", "In", "Al", "Al", "Al", "Al", "Al", "Al", "Al", "Al", "Al", "Al", "Al", "Al", "Al", "Al", "Al", "O", "O", "O", "O", "O", "O", "O", "O", "O", "O", "O", "O", "O", "O", "O", "O", "O", "O", "O", "O", "O", "O", "O", "O", "O", "O", "O", "O", "O", "O", "O", "O", "O", "O", "O", "O", "Ga", "Ga", "Ga", "Ga", "Ga", "Ga", "Ga", "Ga", "Ga", "Ga", "Ga", "Ga", "Ga", "Ga", "Ga", "Ga", "Ga", "Ga", "Ga", "Ga", "Ga", "Ga", "Ga", "Ga"], "cell": [[14.910985, 0.0, 0.0], [0.0, 3.052, 0.0], [5.799488, 0.0, 27.926175]], "positions": [[3.140539, 0.0, 1.09006], [6.596146, 0.0, 5.739526], [10.051753, 0.0, 10.388992], [11.064225, 1.526, 1.045733], [14.519832, 1.526, 5.695199], [3.064454, 1.526, 10.344665], [13.399101, 0.0, 0.914335], [1.943723, 0.0, 5.563801], [5.39933, 0.0, 10.213267], [5.806256, 1.526, 1.110097], [9.261863, 1.526, 5.759563], [12.71747, 1.526, 10.409029], [8.170877, 0.0, 1.382486], [11.626484, 0.0, 6.031952], [15.082091, 0.0, 10.681418], [0.807212, 1.526, 1.249967], [4.262819, 1.526, 5.899433], [7.718426, 1.526, 10.548899], [10.195715, 0.0, 3.26698], [13.651322, 0.0, 7.916446], [17.106929, 0.0, 12.565912], [2.648394, 1.526, 3.399498], [6.104001, 1.526, 8.048964], [9.559608, 1.526, 12.69843], [4.96749, 0.0, 3.735131], [8.423097, 0.0, 8.384597], [11.878704, 0.0, 13.034063], [12.560336, 1.526, 3.539369], [16.015943, 1.526, 8.188835], [4.560565, 1.526, 12.838301], [15.226053, 0.0, 3.559406], [3.770675, 0.0, 8.208872], [7.226282, 0.0, 12.858338], [7.302366, 1.526, 3.603732], [10.757973, 1.526, 8.253198], [14.21358, 1.526, 12.902664], [10.814904, 0.0, 27.889058], [8.471023, 0.0, 4.612349], [11.92663, 0.0, 9.261815], [18.519969, 1.526, 27.904698], [1.265103, 1.526, 4.627989], [4.72071, 1.526, 9.277455], [13.351175, 0.0, 4.686582], [16.806782, 0.0, 9.336048], [5.351404, 0.0, 13.985514], [5.646111, 1.526, 4.670943], [9.101718, 1.526, 9.320409], [12.557325, 1.526, 13.969875], [14.971688, 0.0, 1.760313], [3.51631, 0.0, 6.409779], [6.971917, 0.0, 11.059245], [7.370406, 1.526, 1.830348], [10.826013, 1.526, 6.479814], [14.28162, 1.526, 11.12928], [3.394903, 0.0, 2.889153], [6.85051, 0.0, 7.538619], [10.306117, 0.0, 12.188085], [10.996186, 1.526, 2.819118], [14.451793, 1.526, 7.468584], [2.996415, 1.526, 12.11805], [13.706434, 0.0, 14.961608], [17.154318, 0.0, 19.620867], [5.691217, 0.0, 24.280126], [6.250941, 1.526, 14.961608], [9.698825, 1.526, 19.620867], [13.146709, 1.526, 24.280126], [8.684368, 0.0, 14.962889], [12.132252, 0.0, 19.622148], [15.580136, 0.0, 24.281407], [16.139861, 1.526, 14.962889], [4.67676, 1.526, 19.622148], [8.124644, 1.526, 24.281407], [3.768612, 0.0, 15.17233], [7.216496, 0.0, 19.831589], [10.66438, 0.0, 24.490848], [11.224105, 1.526, 15.17233], [14.671989, 1.526, 19.831589], [18.119873, 1.526, 24.490848], [5.501929, 0.0, 17.383725], [8.949813, 0.0, 22.042984], [12.397697, 0.0, 26.702243], [12.957422, 1.526, 17.383725], [16.405306, 1.526, 22.042984], [19.85319, 1.526, 26.702243], [15.497158, 0.0, 17.593166], [18.945042, 0.0, 22.252425], [7.481941, 0.0, 26.911684], [8.041665, 1.526, 17.593166], [11.489549, 1.526, 22.252425], [14.937433, 1.526, 26.911684], [10.475092, 0.0, 17.594447], [13.922976, 0.0, 22.253706], [17.37086, 0.0, 26.912965], [17.930585, 1.526, 17.594447], [6.467484, 1.526, 22.253706], [9.915368, 1.526, 26.912965], [15.460024, 0.0, 13.96312], [3.996923, 0.0, 18.622379], [7.444807, 0.0, 23.281638], [8.004532, 1.526, 13.96312], [11.452416, 1.526, 18.622379], [14.9003, 1.526, 23.281638], [8.721502, 0.0, 18.592935], [12.169386, 0.0, 23.252194], [15.61727, 0.0, 27.911453], [16.176995, 1.526, 18.592935], [19.624879, 1.526, 23.252194], [8.161778, 1.526, 27.911453], [10.355472, 0.0, 15.72837], [13.803356, 0.0, 20.387629], [17.25124, 0.0, 25.046888], [17.810964, 1.526, 15.72837], [6.347863, 1.526, 20.387629], [9.795747, 1.526, 25.046888], [13.826055, 0.0, 16.827686], [17.273939, 0.0, 21.486945], [5.810838, 0.0, 26.146204], [6.370562, 1.526, 16.827686], [9.818446, 1.526, 21.486945], [13.26633, 1.526, 26.146204]]}, "structure_after_relaxing_A": {"symbols": ["O", "O", "O", "O", "O", "O", "O", "O", "O", "O", "O", "O", "O", "O", "O", "O", "O", "O", "O", "O", "O", "O", "O", "O", "O", "O", "O", "O", "O", "O", "O", "O", "O", "O", "O", "O", "In", "In", "In", "Al", "Al", "Al", "In", "In", "In", "Al", "Al", "Al", "Al", "Al", "Al", "Al", "Al", "Al", "Al", "Al", "Al", "Al", "Al", "Al", "O", "O", "O", "O", "O", "O", "O", "O", "O", "O", "O", "O", "O", "O", "O", "O", "O", "O", "O", "O", "O", "O", "O", "O", "O", "O", "O", "O", "O", "O", "O", "O", "O", "O", "O", "O", "Ga", "Ga", "Ga", "Ga", "Ga", "Ga", "Ga", "Ga", "Ga", "Ga", "Ga", "Ga", "Ga", "Ga", "Ga", "Ga", "Ga", "Ga", "Ga", "Ga", "Ga", "Ga", "Ga", "Ga"], "cell": [[14.910985, 0.0, 0.0], [0.0, 3.052, 0.0], [5.799488, 0.0, 27.926175]], "positions": [[3.214151, 0.0, 1.133921], [6.596146, 0.0, 5.739526], [10.05652, 0.0, 10.377845], [10.918822, 1.526, 1.027693], [14.519832, 1.526, 5.695199], [3.019927, 1.526, 10.388392], [13.313697, 0.0, 0.972813], [1.943723, 0.0, 5.563801], [5.384899, 0.0, 10.195236], [5.911827, 1.526, 1.136708], [9.261863, 1.526, 5.759563], [12.721895, 1.526, 10.434999], [8.339871, 0.0, 1.307326], [11.626484, 0.0, 6.031952], [15.069707, 0.0, 10.640036], [0.737174, 1.526, 1.265518], [4.262819, 1.526, 5.899433], [7.717408, 1.526, 10.543882], [10.208099, 0.0, 3.308362], [13.651322, 0.0, 7.916446], [16.937935, 0.0, 12.641072], [2.649413, 1.526, 3.404516], [6.104001, 1.526, 8.048964], [9.629647, 1.526, 12.68288], [4.981921, 0.0, 3.753162], [8.423097, 0.0, 8.384597], [11.964109, 0.0, 12.975585], [12.555911, 1.526, 3.513399], [16.015943, 1.526, 8.188835], [4.454993, 1.526, 12.81169], [15.221286, 0.0, 3.570553], [3.770675, 0.0, 8.208872], [7.15267, 0.0, 12.814477], [7.346894, 1.526, 3.560006], [10.757973, 1.526, 8.253198], [14.358984, 1.526, 12.920705], [10.89417, 0.0, 27.927278], [8.471023, 0.0, 4.612349], [11.942895, 0.0, 9.264913], [18.411238, 1.526, 27.977531], [1.265103, 1.526, 4.627989], [4.704442, 1.526, 9.279716], [13.334911, 0.0, 4.683485], [16.806782, 0.0, 9.336048], [5.272139, 0.0, 13.947295], [5.662379, 1.526, 4.668681], [9.101718, 1.526, 9.320409], [12.666056, 1.526, 13.897042], [14.906906, 0.0, 1.787826], [3.51631, 0.0, 6.409779], [6.954933, 0.0, 11.01746], [7.515258, 1.526, 1.773687], [10.826013, 1.526, 6.479814], [14.309492, 1.526, 11.137033], [3.411887, 0.0, 2.930938], [6.85051, 0.0, 7.538619], [10.3709, 0.0, 12.160572], [10.968313, 1.526, 2.811365], [14.451793, 1.526, 7.468584], [2.851563, 1.526, 12.174711], [13.622252, 0.0, 14.911279], [17.154318, 0.0, 19.620867], [5.679584, 0.0, 24.290062], [6.399194, 1.526, 15.001014], [9.698825, 1.526, 19.620867], [13.168523, 1.526, 24.24479], [8.775522, 0.0, 14.89872], [12.132252, 0.0, 19.622148], [15.57975, 0.0, 24.315055], [16.039626, 1.526, 14.909089], [4.67676, 1.526, 19.622148], [8.104596, 1.526, 24.264094], [3.593799, 0.0, 15.25075], [7.216496, 0.0, 19.831589], [10.669238, 0.0, 24.509625], [11.295755, 1.526, 15.163694], [14.671988, 1.526, 19.831589], [18.105395, 1.526, 24.486657], [5.497071, 0.0, 17.364948], [8.949813, 0.0, 22.042984], [12.57251, 0.0, 26.623822], [12.971899, 1.526, 17.387916], [16.405305, 1.526, 22.042984], [19.781538, 1.526, 26.710879], [15.497544, 0.0, 17.559518], [18.945042, 0.0, 22.252425], [7.390787, 0.0, 26.975853], [8.061713, 1.526, 17.610479], [11.489549, 1.526, 22.252425], [15.037668, 1.526, 26.965484], [10.486725, 0.0, 17.584511], [13.922976, 0.0, 22.253706], [17.455042, 0.0, 26.963294], [17.90877, 1.526, 17.629783], [6.467484, 1.526, 22.253706], [9.767115, 1.526, 26.873559], [15.370527, 0.0, 13.91478], [3.996923, 0.0, 18.622379], [7.427124, 0.0, 23.27634], [8.116565, 1.526, 13.887819], [11.452415, 1.526, 18.622379], [14.914021, 1.526, 23.274948], [8.739185, 0.0, 18.598233], [12.169386, 0.0, 23.252194], [15.706767, 0.0, 27.959793], [16.163273, 1.526, 18.599625], [19.624878, 1.526, 23.252194], [8.049744, 1.526, 27.986754], [10.420628, 0.0, 15.707047], [13.803355, 0.0, 20.387628], [17.263575, 0.0, 25.096654], [17.652163, 1.526, 15.786403], [6.347863, 1.526, 20.387628], [9.766742, 1.526, 25.016065], [13.813719, 0.0, 16.777919], [17.273938, 0.0, 21.486944], [5.745681, 0.0, 26.167526], [6.399567, 1.526, 16.858507], [9.818446, 1.526, 21.486944], [13.425131, 1.526, 26.08817]]}}, "run_times": ["r²SCAN relaxation of a strained layer in the DFT code, 2 runs (20 atoms): 27 to 30 s each on 16 vCPUs (Intel Xeon).", "r²SCAN bands and permittivity of a strained layer in the DFT code, 2 runs (20 atoms): 30 to 72 s each on 16 vCPUs (AMD EPYC, Intel Xeon).", "r²SCAN, HSE06, dielectric-dependent hybrid and spin–orbit levels of a strained layer in the DFT code, 2 runs (20 atoms): 36 to 51 s each on 16 vCPUs (Intel Xeon).", "r²SCAN relaxation of the superlattice (120 atoms): 59 s on 16 vCPUs (Intel Xeon)."]}